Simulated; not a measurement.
{"formula": "Rb3ThPu2Te6", "space_group": "C2/m", "property": "electric field gradients and quadrupole couplings", "method": {"name": "r²SCAN+rVV10", "program": "dft", "known_error": "In our tests on 74 crystals, none a known magnet or with a U, 83 quadrupole couplings lay typically 10% from the measured ones, but small ones can be far off, and in four salts with nearly degenerate d orbitals Fe's Mössbauer splittings were mostly 1.6 to 3 times too large."}, "notes": ["The gradients are for atoms at rest. Vzz is the tensor's principal value of largest size. A coupling is the size of eQVzz/h, for the isotope's tabulated quadrupole moment Q (Stone, IAEA, INDC(NDS)-0833, 2021). A site's number counts its element's sites in the structure's order.", "Spin–orbit coupling is left out, which can move the gradients at and beside Th, Pu and Te. In our tests it moved some heavy elements' by next to nothing, and Bi's in Bi₂Se₃ by over half.", "We haven't compared a gradient at Th with measurement, so the known error doesn't cover it.", "The gradients are those of the magnetic state, whose order, uneven filling of the orbitals or slight distortion can give a site a gradient or an asymmetry that the structure's symmetry forbids. Where it makes a site's atoms differ, the largest is given. An NQR line leaves out the hyperfine field of that order, which would split it.", "The remaining notes are on the crystal's structure and ground state.", "A partly filled 5f shell has several states in r²SCAN, and a calculation can end in one that is up to 0.1 eV per atom above the lowest, with another gap and another ranking of the magnetic orders. In our tests, r²SCAN's volumes for metals with moments on plutonium ran from 6% too small to 10% too large.", "The ground state's moments on plutonium are the spins alone, without the orbital moments that spin–orbit coupling brings. The real moments on plutonium, and their order, may be quite different, and in many such metals they vanish.", "r²SCAN+rVV10 can give a metal moments that are too large, or that the real one lacks, and can choose the wrong order."], "caution": "Some of these results are doubtful; see the notes after them.", "structure": {"cell": {"a": 8, "b": 13.926, "c": 8.829, "beta": 107.7}, "sites": [["Rb", "2a", 0, 0, 0], ["Rb", "4g", 0, 0.3311, 0], ["Th", "2d", 0, 0.5, 0.5], ["Pu", "4h", 0, 0.1665, 0.5], ["Te", "4i", 0.2407, 0, 0.7071], ["Te", "8j", 0.2327, 0.3363, 0.7069]], "relaxed_in": "r²SCAN+rVV10", "starting_structure": "a calculated one from the Alexandria database"}, "values": {"sites": {"Rb1": {"Vzz_1e21_V_per_m2": -2.97, "asymmetry": 0.11, "Vzz_axis": "at 44° to its shortest bond (to Te)", "isotope": "87Rb", "quadrupole_coupling_size_MHz": 9.57, "highest_NQR_line_MHz": 4.8}, "Rb2": {"Vzz_1e21_V_per_m2": -2.89, "asymmetry": 0.02, "Vzz_axis": "at 43° to its shortest bond (to Te)", "isotope": "87Rb", "quadrupole_coupling_size_MHz": 9.32, "highest_NQR_line_MHz": 4.66}, "Th": {"Vzz_1e21_V_per_m2": 3.52, "asymmetry": 0.2, "isotope": "229Th", "quadrupole_coupling_size_MHz": 265, "highest_NQR_line_MHz": 78.8}, "Pu": {"Vzz_1e21_V_per_m2": null}, "Te1": {"Vzz_1e21_V_per_m2": 0.55, "asymmetry": 0.61}, "Te2": {"Vzz_1e21_V_per_m2": -0.6, "asymmetry": 0.92}}}, "ground_state": {"method": "r²SCAN+rVV10", "program": "dft", "energy_above_hull_meV_per_atom": 0, "magnetic_order": "antiferromagnetic"}, "notes_on_the_results": {"notes": ["In 10²¹ V/m², Vzz comes out as −5.75 (asymmetry 0.39) at Pu. That isn't given as a value, since the f shell may be partly filled, and this calculation can't be relied on for which of its orbitals are filled.", "At Th, Te1 and Te2, a coarser mesh of k-points may change the gradient by up to a quarter, or by 0.04 × 10²¹ V/m² where it is small.", "Where the asymmetry is near 1, Vzz's sign and axis say little.", "The remaining notes are on the crystal's structure and ground state.", "Relaxing the crystal in its magnetic order failed or led to another order, so its structure is not its own minimum.", "The ground state's Fermi level lies less than 0.1 eV above a gap of about 0.4 eV, with 2 electrons between them for every 24 atoms. DFT can miss strong correlation in the 5f bands of plutonium, so the real states at the Fermi level may be quite different."]}, "run_times": {"this_property": ["r²SCAN+rVV10 single point with electric field gradients, with its SCF unconverged (24 atoms, 224 k-points, spin-polarised): 30 min on 16 vCPUs (Intel Xeon).", "r²SCAN+rVV10 single point with electric field gradients (24 atoms, 224 k-points, spin-polarised): 57 min on 32 vCPUs (Intel Xeon).", "r²SCAN+rVV10 single point with electric field gradients (24 atoms, 100 k-points, spin-polarised): 28 min on 16 vCPUs (Intel Xeon).", "Together these used 46 vCPU-hours."]}}